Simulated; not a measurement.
{"formula": "C20H24BrNO3", "space_group": "P1", "property": "refractive index and optical absorption", "method": {"name": "r²SCAN+rVV10 by independent particles, moved to HSE06's gap, without excitons, local fields, phonons or spin–orbit coupling", "program": "dft", "known_error": "In our tests on three crystals of molecules or rare-gas atoms the refractive index was 6 to 9% too high, partly because their relaxed cells are denser than the measured ones."}, "notes": ["Local fields, which are strong in a molecule or a molecular ion, would lower the index most along its bonds, and can halve the birefringence, though they hardly changed a carbonate's.", "The onsets rest on HSE06's gap, which is too narrow in such crystals, and leave out excitons, which lower a real edge and so take back much of that error, or reverse it. In our two tests, that gap lay 0.3 and 0.4 eV above the measured edge of absorption.", "Coordinates of k are in the reciprocal axes of the conventional cell.", "The remaining notes are on the crystal's structure and ground state.", "In a crystal of molecules, the gap in r²SCAN+rVV10 was typically 35 to 45% narrower than by G₀W₀ in our tests."], "values": {"refractive_index_at_long_wavelengths": 1.73, "electronic_permittivity": 2.98, "refractive_index_at_589_nm": 1.77, "refractive_index_at_589_nm_by_polarisation": {"at 49° from b": 1.59, "at 46° from c": 1.73, "at 47° from c": 1.97}, "birefringence_at_long_wavelengths": 0.321, "birefringence_at_589_nm": 0.379, "abbe_number": 20, "onset_of_direct_absorption_at_1_per_μm_eV": 3.95, "onset_above_band_gap_eV": 0.18, "onset_of_direct_absorption_at_10_per_μm_eV": 4.17, "direct_absorption_at_589_nm_per_μm": 0, "efficiency_of_an_ideal_solar_cell_0.5_μm_thick_by_direct_absorption_percent": 0.0}, "structure": {"cell": {"a": 4.95, "b": 5.403, "c": 17.38, "alpha": 99.06, "beta": 93.09, "gamma": 100.44}, "sites": [["C", "1a", 0, 0, 0], ["C", "1a", -0.0076, 0.9726, 0.5413], ["C", "1a", 0.0329, 0.1124, 0.6174], ["C", "1a", 0.06, 0.2915, 0.8981], ["C", "1a", 0.1227, 0.7649, 0.522], ["C", "1a", 0.2029, 0.0453, 0.6733], ["C", "1a", 0.2938, 0.6967, 0.5773], ["C", "1a", 0.3294, 0.8377, 0.6524], ["C", "1a", 0.3923, 0.8293, 0.3233], ["C", "1a", 0.5366, 0.2292, 0.4247], ["C", "1a", 0.632, 0.0362, 0.3613], ["C", "1a", 0.6902, 0.2378, 0.2417], ["C", "1a", 0.7394, 0.5291, 0.1396], ["C", "1a", 0.7987, 0.8329, 0.0426], ["C", "1a", 0.7982, 0.1674, 0.3051], ["C", "1a", 0.8192, 0.0467, 0.4826], ["C", "1a", 0.8586, 0.1313, 0.9426], ["C", "1a", 0.8719, 0.3782, 0.1915], ["C", "1a", 0.9154, 0.4263, 0.8422], ["C", "1a", 0.942, 0.6987, 0.0987], ["H", "1a", 0.0621, 0.5493, 0.8132], ["H", "1a", 0.0784, 0.8417, 0.1425], ["H", "1a", 0.0759, 0.5847, 0.0672], ["H", "1a", 0.0899, 0.6533, 0.4639], ["H", "1a", 0.1374, 0.1442, 0.0433], ["H", "1a", 0.1324, 0.883, 0.9687], ["H", "1a", 0.1845, 0.1682, 0.8659], ["H", "1a", 0.206, 0.4328, 0.94], ["H", "1a", 0.2345, 0.1513, 0.7323], ["H", "1a", 0.2633, 0.9087, 0.2846], ["H", "1a", 0.2682, 0.7531, 0.3669], ["H", "1a", 0.3965, 0.5372, 0.5621], ["H", "1a", 0.4682, 0.6735, 0.2892], ["H", "1a", 0.4695, 0.2089, 0.227], ["H", "1a", 0.5909, 0.3903, 0.0974], ["H", "1a", 0.6075, 0.6386, 0.1739], ["H", "1a", 0.6665, 0.9487, 0.0746], ["H", "1a", 0.6582, 0.6899, -0.0005], ["H", "1a", 0.7151, 0.9878, 0.9006], ["H", "1a", 0.731, 0.2533, 0.9739], ["H", "1a", 0.7811, 0.2877, 0.7971], ["H", "1a", 0.7864, 0.5454, 0.8738], ["H", "1a", 0.9299, 0.2723, 0.632], ["H", "1a", 1.0192, 0.2187, 0.3207], ["O", "1a", 0.1173, 0.3707, 0.1915], ["O", "1a", 0.367, 0.3576, 0.4124], ["O", "1a", 0.8142, 0.9259, 0.409], ["N", "1a", 0.6684, 0.2216, 0.4958], ["Br", "1a", 0.5526, 0.7356, 0.7291]], "relaxed_in": "r²SCAN+rVV10", "starting_structure": "a measured one from the Crystallography Open Database"}, "ground_state": {"method": "r²SCAN+rVV10", "program": "dft", "energy_above_hull_meV_per_atom": 188, "magnetic_order": "none"}, "notes_on_the_results": {"notes": ["Every transition is moved up by 0.97 eV, which makes the least direct gap 3.92 eV, as in HSE06. The band gap in HSE06 is 3.77 eV, and without phonons nothing is absorbed between the two.", "The transition across r²SCAN+rVV10's least direct gap, at the zone-boundary point k = (0.5, 0, 0), is weak: its Kane energy 2|p|²/m is 0.03 eV, as a mean over polarisations. The first transition at that point whose mean Kane energy is 1 eV or more lies 0.42 eV higher.", "Some polarisation reaches 1 per μm at 3.92 eV, and at 4.26 eV all of them do, a spread of 0.33 eV. The first polarisation lies at 30° from c and the last at 34° from b, 86° apart. In between, the strongest absorption falls back to 1.3 per μm, at 4.09 eV.", "Up to 11 eV, the mean ε₂, smoothed by 0.1 eV, has peaks of 3.0 at 4.4 eV, 1.4 at 5.6 eV, 1.1 at 6.1 eV and 2.2 at 9.3 eV.", "The remaining notes are on the crystal's structure and ground state.", "Its volume ends 9% smaller than in the measured structure from which it began. The calculation leaves out thermal and zero-point expansion."]}, "run_times": {"this_property": ["HSE06 single point with band energies (49 atoms, 30 k-points, bands at 8 k-points): 36 s on 32 vCPUs (AMD EPYC).", "r²SCAN+rVV10 single point with independent-particle optics (49 atoms, 50 k-points, 180 bands, k·p interpolation between the k-points): 68 s on 16 vCPUs (AMD EPYC).", "r²SCAN+rVV10 single point with independent-particle optics (49 atoms, 50 k-points, 1 k-point for the optics, 68 empty bands): 46 s on 16 vCPUs (AMD EPYC).", "Together these used 50 vCPU-minutes."]}}